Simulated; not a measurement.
{"formula": "SrMgTe2", "space_group": "Pnma", "property": "electric field gradients and quadrupole couplings", "method": {"name": "r²SCAN+rVV10", "program": "dft", "known_error": "In our tests on 74 crystals, 83 quadrupole couplings of various elements lay typically 10% from the measured ones, and within 25% four times in five, though small ones can be far off."}, "notes": ["The gradients are for atoms at rest. Vzz is the tensor's principal value of largest size. A coupling is the size of eQVzz/h, for the isotope's tabulated quadrupole moment Q (Stone, IAEA, INDC(NDS)-0833, 2021). A site's number counts its element's sites in the structure's order.", "Spin–orbit coupling is left out, which can move the gradients at and beside Te. In our tests it moved some heavy elements' by next to nothing, and Bi's in Bi₂Se₃ by over half.", "The remaining notes are on the crystal's structure and ground state.", "The gap in r²SCAN+rVV10 is typically 20 to 30% too narrow, by our tests.", "With spin–orbit coupling a gap in r²SCAN+rVV10 is usually too narrow, so it needn't be nearer the real one than the gap without."], "caution": "Some of these results are doubtful; see the notes after them.", "values": {"sites": {"Sr": {"Vzz_1e21_V_per_m2": 2.75, "asymmetry": 0.04, "isotope": "87Sr", "quadrupole_coupling_size_MHz": 20.2, "highest_NQR_line_MHz": 3.37}, "Mg": {"Vzz_1e21_V_per_m2": 0.84, "asymmetry": 0.93, "Vzz_axis": "along b", "isotope": "25Mg", "quadrupole_coupling_size_MHz": 4.05, "highest_NQR_line_MHz": 1.08}, "Te1": {"Vzz_1e21_V_per_m2": -14.2, "asymmetry": 0.71}, "Te2": {"Vzz_1e21_V_per_m2": 9.44, "asymmetry": 0.67}}}, "structure": {"cell": {"a": 6.834, "b": 4.632, "c": 17.946}, "sites": [["Sr", "4c", 0.2477, 0.25, 0.0641], ["Mg", "4c", 0.3213, 0.25, 0.8317], ["Te", "4c", 0.2251, 0.25, 0.6843], ["Te", "4c", 0.2531, 0.25, 0.4258]], "relaxed_in": "r²SCAN+rVV10", "starting_structure": "a calculated one from the Alexandria database"}, "ground_state": {"method": "r²SCAN+rVV10", "program": "dft", "energy_above_hull_meV_per_atom": 101, "magnetic_order": "none"}, "notes_on_the_results": {"notes": ["Where the asymmetry is near 1, Vzz's sign and axis say little."]}, "run_times": {"this_property": ["r²SCAN+rVV10 single point with electric field gradients (16 atoms, 80 k-points): 14 s on 16 vCPUs (Intel Xeon)."]}}